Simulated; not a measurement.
{"formula": "Sr2LaTa3O11", "space_group": "Immm", "property": "orbital make-up of the electronic states", "method": {"name": "r²SCAN, with Löwdin's projections of the states", "program": "our DFT code", "known_error": "In our tests on 61 crystals, our DFT code and VASP agreed within 0.05 eV on a centre and 1 point on a share nine times in ten, but another choice of orbitals often changes a share by 10 to 60% of itself, and typically moves a centre by 0.1 eV, or by 0.3 for an early metal's d and 0.7 for a metal's p."}, "notes": ["Our DFT code projects the states on free atoms' orbitals, made orthogonal by Löwdin's method, and our own script averages over energy, so counts and shares are approximate.", "A shell's centre is the mean energy of the middle 80% of its filled states, over all its element's atoms, and its marks are the means around their 10% and 90% points. Its count includes its share of the bonds, so a formally empty shell has one too.", "What a shell has below the lowest energy that is counted, as in the 2s bands of N, O and F, is left out, so its count can be short.", "Energies are from the valence-band top, and states are counted down to −12 eV. A shell may have gaps between its marks, so its centre is a mean and needn't be a level. Weight in a distant band can pull a mark far out, and the centre too.", "The shares of the highest filled and the lowest empty state are means over any states that are degenerate with them. Those within 0.3 eV can differ, since a flatter band nearby can outweigh that state.", "The rest of the states lies in shells that aren't named, such as most elements' outer s, or in no orbital, as between the atoms. Most metals' empty p shells aren't projected on, so their neighbours' counts and shares take in part of that weight.", "The empty d shell of Sr is projected on for the shares, and not for the counts.", "The d shells of Sr and La are wide enough to take in part of the neighbours' states, so their weight in the filled states can be too high.", "The f shell of La is empty in the free atom, so its count is mixed in from other states, and its weight in the filled states depends much on the projection.", "r²SCAN puts the empty f levels of La too low, so their share of the lowest empty states can be too high.", "These states are calculated without spin–orbit coupling, which would split Ta 5d.", "The remaining notes are on the crystal's structure and ground state.", "In a wide-gap oxide of Ti, V, Nb, Ta, Mo or W, the gap in r²SCAN is typically 0 to 15% below the measured edge of absorption, by our tests."], "values": {"filled_shells": {"La 5d": {"electrons_per_atom": 1.0, "centre_eV": -2.77, "lower_mark_eV": -4.6, "upper_mark_eV": -1.0}, "La 4f": {"electrons_per_atom": 0.2, "centre_eV": -1.63, "lower_mark_eV": -3.9, "upper_mark_eV": -0.4}, "Ta 5d": {"electrons_per_atom": 2.3, "centre_eV": -3.6, "lower_mark_eV": -5.0, "upper_mark_eV": -2.0}, "O 2p": {"electrons_per_atom": 5.0, "centre_eV": -2.15, "lower_mark_eV": -4.4, "upper_mark_eV": -0.6}}, "shares_within_0.3_eV_of_the_valence_band_top_percent": {"O 2p": 97, "La 4f": 1, "La 5d": 1, "Sr 4d": 1, "the rest": 1}, "shares_within_0.3_eV_of_the_conduction_band_bottom_percent": {"Ta 5d": 72, "O 2p": 14, "La 4f": 8, "La 5d": 4, "Sr 4d": 1, "the rest": 2}, "shares_of_the_highest_filled_state_percent": {"O 2p": 97, "La 5d": 1, "the rest": 1}, "shares_of_the_lowest_empty_state_percent": {"Ta 5d": 83, "O 2p": 13, "Sr 4d": 2, "La 5d": 1, "the rest": 1}}, "structure": {"cell": {"a": 3.956, "b": 5.705, "c": 21.595}, "sites": [["Sr", "4i", 0, 0, 0.2962], ["La", "2b", 0, 0.5, 0.5], ["Ta", "2d", 0.5, 0, 0.5], ["Ta", "4i", 0, 0, 0.1356], ["O", "2c", 0.5, 0.5, 0], ["O", "4j", 0.5, 0, 0.1207], ["O", "8l", 0, 0.2366, 0.0596], ["O", "8l", 0, 0.2377, 0.1948]], "relaxed_in": "r²SCAN", "starting_structure": "a calculated one from the Materials Project"}, "ground_state": {"method": "r²SCAN", "program": "our DFT code", "energy_above_hull_meV_per_atom": 23, "magnetic_order": "none"}, "run_times": {"this_property": ["Our DFT code, r²SCAN single point with density of states, 2 runs (17 atoms, 7×7×7 k-mesh, 14×14×14 k-mesh for the density of states): 48 to 51 s each on 16 vCPUs (AMD EPYC).", "Of these, the runs added for the analysis of the shells (methods run: r²SCAN) used 14 vCPU-minutes.", "Of these, the runs added for the analysis of the band edges (methods run: r²SCAN) used 13 vCPU-minutes.", "A calculation may also rest on runs that weren't added for it."]}}